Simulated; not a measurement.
{"material": "amorphous Er₀.₇Al₀.₃O₀.₉₁N₀.₃₉ on monolayer WSe₂", "family": "amorphous insulators on monolayer channels", "design": {"channel": "WSe2", "host": "Er", "guest": "Al", "share": 0.3, "nitrogen": 0.3}, "what": "one periodic stack of amorphous Er₀.₇Al₀.₃O₀.₉₁N₀.₃₉ and monolayer WSe₂, with two interfaces", "formula": "Al17Er40W12H8N23O55Se24", "method": "A stack is periodic, with one perfect trigonal prismatic sheet of 12 formula units between the two faces of a film of the insulator. The film was melted and quenched alone by the learned potential PET-MAD, with every mass set to 25 u, and four hydrogens on each face, which extra anions balance (two H₂O in an oxide). Restraints kept it within 21 Å, the anions apart, and each hydrogen on an anion near its face. That potential, with D3's dispersion, laid the sheet on the film and set the stack's height. Then r²SCAN+rVV10 relaxed its atoms for up to about eight steps at Γ, and r²SCAN at one other k-point lined up the sheet and the film's middle by the potentials at their atoms. The insulator's edges are medians over 6 cells of the glass alone, which PET-MAD quenched and r²SCAN relaxed. They are from PBE0 with 1/ε∞ of exact exchange, in one snapshot of PET-MAD's zero-point and 300 K vibrations. The sheet is cut from the 2H crystal, as r²SCAN+rVV10 relaxes that. Its edges are the free sheet's in HSE06, each moved as spin–orbit coupling moves r²SCAN's. The code is our DFT code, but for the crystal, the spin–orbit shifts and the glass's ε∞, which are VASP's.", "check_against_measurements": {"summary": "This method failed its check, against 20 barriers for holes by photoemission on MoS₂ and WS₂ of one or more layers. A change of insulator was 1.31 eV off (root mean square), where 0.5 was allowed and predicting no change gives 1.28. The values were 1.0 eV off, and the worst, one each of TiO₂ and ZnO, 2.5 eV. Three changes of channel on silica were 0.95 eV off, against 0.57. Six conduction edges by internal photoemission were from 0.4 eV too low to 1.4 eV too high. These figures are from before hydrogen was tethered to the anions in the melt. The channel's gap, which the barrier for electrons subtracts, is unchecked, as are the density, the permittivity and the bonds.", "properties": {}}, "known_limit": "Where our DFT code holds a lanthanide's 4f shell in the core, it uses pslibrary's PAW files with an added f projector. That projector was set by agreement with VASP, so a repeat in VASP isn't wholly independent.", "caveats": ["The barriers rest on the dipoles of the film's faces, which the potential and the assumed amount of hydrogen set, and the standard errors leave that out. The potential feels no long-range field, and nothing keeps a film unpolarised. So a stack's barriers are for the film's middle, between faces whose own can differ by 2 eV. An insulator that is grown on a sheet may meet it quite differently, and its screening of the sheet's gap isn't included.", "A stack has a gap if r²SCAN gives it over 0.3 eV at its one k-point. The others are averaged in, and the mean is unsound if they are the majority.", "The learned potential treated Er as Y. DFT has Er with its 4f shell in the core, so the edges leave out any 4f levels.", "By our own rule, a cell is partly crystallised if its cations' strongest Bragg peak is over half a perfect crystal's. Glassy ones have 0.15 to 0.4 of it, and some lie between.", "The hybrid's gaps of these glasses can miss those of real films by about 2 eV either way. Silica's is 9.9 eV against a measured 8.9 (Afanas'ev and Stesmans, 2000).", "The quick quench leaves defects in some films, such as molecules of water, or silicon with under four anions."], "this_stack": {"electron_barrier_ev": 1.89, "hole_barrier_ev": 0.386, "r2scan_gap_at_one_k_point_ev": 0.918}, "mean_of_all_stacks": {"electron_barrier_ev": 2.279, "hole_barrier_ev": 0.004, "percent_with_a_gap": 87.5}, "partly_crystallised": false, "strongest_bragg_peak_of_the_cations": 0.226, "closest_pair_across_without_hydrogen": {"atoms": "Se–O", "angstrom": 2.85}, "hydrogens_on_no_anion": 0, "oxygens_with_two_or_more_hydrogens": 0, "quench_ps": 14.4, "structure_from_learned_potential": {"lattice_angstrom": [[11.424, 0.0, 0.0], [-5.712, 9.894, 0.0], [0.0, 0.0, 25.51]], "sites_fractional": [["W", 0.1663, 0.6351, 0.0642], ["Se", 0.8313, 0.2979, 0.0022], ["Se", 0.8335, 0.3012, 0.1323], ["W", 0.3328, 0.9661, 0.0656], ["Se", 0.9979, 0.6349, 1.0], ["Se", 0.0024, 0.6355, 0.1305], ["W", 0.1665, 0.134, 0.0666], ["Se", 0.8337, 0.8013, 0.0007], ["Se", 0.8344, 0.8011, 0.1315], ["W", 0.3359, 0.4692, 0.0658], ["Se", 0.0008, 0.1343, 0.0011], ["Se", 0.9999, 0.1342, 0.1319], ["W", 0.5023, 0.8001, 0.0641], ["Se", 0.1652, 0.4663, 0.0014], ["Se", 0.1673, 0.4693, 0.1298], ["W", 0.5014, 0.3006, 0.067], ["Se", 0.1674, 0.9688, 0.0005], ["Se", 0.1672, 0.9674, 0.1312], ["W", 0.6668, 0.6354, 0.0665], ["Se", 0.3356, 0.2999, 0.0026], ["Se", 0.3341, 0.3023, 0.1314], ["W", 0.8338, 0.9679, 0.0663], ["Se", 0.5017, 0.633, 0.9995], ["Se", 0.5002, 0.6356, 0.1312], ["W", 0.6669, 0.1332, 0.0669], ["Se", 0.3342, 0.8014, 0.999], ["Se", 0.3348, 0.7968, 0.1279], ["W", 0.8341, 0.467, 0.0662], ["Se", 0.5, 0.1332, 0.0021], ["Se", 0.4995, 0.1321, 0.1317], ["W", 0.001, 0.8022, 0.0658], ["Se", 0.6675, 0.4687, 0.0018], ["Se", 0.6684, 0.4685, 0.1317], ["W", 0.9982, 0.2991, 0.0665], ["Se", 0.6693, 0.9698, 0.9999], ["Se", 0.6654, 0.9653, 0.1313], ["O", 0.676, 0.3521, 0.3211], ["O", 0.3137, 0.8784, 0.2273], ["O", 0.7397, 0.9503, 0.5791], ["O", 0.0344, 0.6404, 0.4674], ["Al", 0.4703, 0.0195, 0.7968], ["O", 0.3793, 0.4349, 0.5469], ["O", 0.2598, 0.929, 0.647], ["Er", 0.6631, 0.9103, 0.7735], ["N", 0.5537, 0.0623, 0.3703], ["O", 0.4756, 0.2879, 0.6846], ["Al", 0.1631, 0.989, 0.607], ["N", 0.7291, 0.4774, 0.4368], ["O", 0.0846, 0.8869, 0.2771], ["Al", 0.1824, 0.7313, 0.4206], ["O", 0.0678, 0.192, 0.7374], ["Er", 0.4786, 0.0942, 0.6402], ["N", 0.4465, 0.7991, 0.3096], ["O", 0.4946, 0.7123, 0.7603], ["O", 0.6998, 0.0591, 0.4851], ["N", 0.7207, 0.8037, 0.8379], ["Er", 0.1777, 0.2356, 0.8217], ["N", 0.4686, 0.8297, 0.6236], ["O", 0.0613, 0.174, 0.2826], ["Er", 0.8591, 0.0612, 0.3121], ["O", 0.6418, 0.5935, 0.2459], ["Er", 0.8675, 0.5236, 0.3571], ["Er", 0.0062, 0.2986, 0.4323], ["O", 0.8531, 0.5963, 0.6714], ["N", 0.2841, 0.9155, 0.8051], ["Er", 0.7922, 0.5014, 0.875], ["Er", 0.5486, 0.5898, 0.8132], ["Er", 0.768, 0.7425, 0.5568], ["Er", 0.7525, 0.7158, 0.6947], ["Al", 0.3244, 0.8183, 0.5833], ["O", 0.1667, 0.4239, 0.4882], ["Al", 0.5046, 0.2597, 0.8781], ["O", 0.3338, 0.1585, 0.8883], ["O", 0.5588, 0.4259, 0.8567], ["Er", 0.377, 0.0835, 0.4017], ["O", 0.4287, 0.9863, 0.5551], ["Al", 0.3658, 0.3795, 0.3772], ["Al", 0.2543, 0.0424, 0.8378], ["O", 0.7781, 0.3839, 0.8059], ["Er", 0.6714, 0.4436, 0.6258], ["O", 0.2142, 0.3881, 0.3622], ["Er", 0.1127, 0.4728, 0.8798], ["O", 0.8007, 0.1574, 0.7586], ["O", 0.6545, 0.2869, 0.9068], ["O", 0.9158, 0.4182, 0.8964], ["Er", 0.6718, 0.6315, 0.414], ["N", 0.362, 0.7435, 0.4227], ["Er", 0.2234, 0.1087, 0.2798], ["N", 0.6059, 0.7218, 0.497], ["O", 0.7981, 0.6779, 0.3447], ["Er", 0.5476, 0.408, 0.5061], ["Er", 0.0521, 0.702, 0.6399], ["Al", 0.5125, 0.876, 0.3785], ["O", 0.0498, 0.5126, 0.6195], ["Al", 0.183, 0.3415, 0.2911], ["Al", 0.0877, 0.3978, 0.6516], ["Al", 0.6479, 0.9306, 0.6402], ["Al", 0.976, 0.2669, 0.759], ["O", 0.9828, 0.8758, 0.6112], ["N", 0.1494, 0.7646, 0.5643], ["O", 0.7275, 0.1362, 0.283], ["O", 0.2106, 0.8967, 0.431], ["N", 0.0768, 0.0038, 0.8483], ["O", 0.9772, 0.8771, 0.7297], ["Al", 0.7048, 0.1727, 0.7085], ["O", 0.5205, 0.1822, 0.8196], ["Er", 0.1704, 0.2543, 0.5448], ["O", 0.8904, 0.8288, 0.4794], ["O", 0.124, 0.7123, 0.7301], ["Er", 0.1407, 0.7311, 0.2775], ["N", 0.2701, 0.4697, 0.6669], ["Er", 0.097, 0.5489, 0.5351], ["O", 0.5178, 0.2494, 0.5783], ["O", 0.4423, 0.4483, 0.4379], ["Al", 0.7002, 0.2165, 0.3366], ["Er", 0.2821, 0.611, 0.3484], ["Er", 0.0879, 0.8604, 0.5008], ["O", 0.9767, 0.1523, 0.4988], ["O", 0.203, 0.6153, 0.8177], ["N", 0.2219, 0.0745, 0.5444], ["O", 0.7833, 0.8796, 0.2698], ["O", 0.3224, 0.2141, 0.3593], ["O", 0.9311, 0.1053, 0.3918], ["Er", 0.2914, 0.298, 0.7], ["O", 0.2801, 0.1458, 0.7756], ["O", 0.5311, 0.0599, 0.7293], ["N", 0.2482, 0.379, 0.8936], ["Er", 0.901, 0.5218, 0.7426], ["N", 0.1107, 0.6437, 0.3588], ["Er", 0.5558, 0.8777, 0.5271], ["Er", 0.596, 0.721, 0.299], ["O", 0.3208, 0.3369, 0.2644], ["O", 0.8397, 0.3025, 0.3811], ["O", 0.3332, 0.6822, 0.5434], ["O", 0.3346, 0.4261, 0.7759], ["Er", 0.3809, 0.5812, 0.4782], ["N", 0.0243, 0.2379, 0.6129], ["Er", 0.8606, 0.7381, 0.2614], ["N", 0.626, 0.6135, 0.6265], ["O", 0.4981, 0.5191, 0.3422], ["Al", 0.4005, 0.1187, 0.5321], ["O", 0.689, 0.1145, 0.6426], ["N", 0.8797, 0.363, 0.5021], ["Er", 0.6895, 0.235, 0.4503], ["O", 0.7265, 0.3342, 0.7019], ["O", 0.4267, 0.1487, 0.2669], ["N", 0.9284, 0.579, 0.2653], ["Er", 0.9116, 0.8144, 0.8094], ["Er", 0.1935, 0.9603, 0.7258], ["O", 0.024, 0.4096, 0.7195], ["O", 0.6589, 0.8481, 0.3814], ["O", 0.9864, 0.6702, 0.8248], ["O", 0.1812, 0.099, 0.6609], ["O", 0.5928, 0.0009, 0.8313], ["Er", 0.4292, 0.5982, 0.609], ["N", 0.4805, 0.1979, 0.471], ["N", 0.7469, 0.9154, 0.6929], ["Er", 0.8192, 0.963, 0.4513], ["Er", 0.8463, 0.1812, 0.5569], ["Al", 0.1573, 0.7355, 0.8008], ["O", 0.0105, 0.2922, 0.8269], ["N", 0.1645, 0.4872, 0.2663], ["N", 0.7103, 0.5842, 0.7677], ["Er", 0.9628, 0.047, 0.6662], ["Er", 0.2888, 0.5822, 0.7411], ["Er", 0.5025, 0.0055, 0.2718], ["Er", 0.5809, 0.3436, 0.7612], ["N", 0.7678, 0.5433, 0.5472], ["Er", 0.7563, 0.2171, 0.8529], ["Al", 0.8509, 0.5142, 0.4899], ["Er", 0.5345, 0.3913, 0.277], ["H", 0.2007, 0.5052, 0.2289], ["H", 0.0653, 0.4622, 0.2631], ["H", 0.8729, 0.4976, 0.2418], ["H", 0.2885, 0.9298, 0.2053], ["H", 0.0582, 0.9982, 0.8878], ["H", 0.7172, 0.8517, 0.8712], ["H", 0.2164, 0.312, 0.9242], ["H", 0.3499, 0.4307, 0.8996]]}, "structure_after_r2scan": {"lattice_angstrom": [[11.424, 0.0, 0.0], [-5.712, 9.894, 0.0], [0.0, 0.0, 25.51]], "sites_fractional": [["W", 0.1751, 0.6144, 0.0666], ["Se", 0.8397, 0.2783, 0.002], ["Se", 0.8416, 0.2792, 0.1335], ["W", 0.3424, 0.9456, 0.067], ["Se", 0.0075, 0.6141, 0.0016], ["Se", 0.0103, 0.6135, 0.1331], ["W", 0.1758, 0.114, 0.0666], ["Se", 0.8421, 0.7793, 0.0022], ["Se", 0.8422, 0.7799, 0.1335], ["W", 0.3433, 0.4469, 0.0664], ["Se", 0.0083, 0.1129, 0.0014], ["Se", 0.0093, 0.1134, 0.1328], ["W", 0.5092, 0.7782, 0.0659], ["Se", 0.173, 0.4472, 0.0021], ["Se", 0.1756, 0.4463, 0.1314], ["W", 0.5092, 0.2788, 0.0671], ["Se", 0.1752, 0.946, 0.0016], ["Se", 0.176, 0.9479, 0.1322], ["W", 0.675, 0.6134, 0.068], ["Se", 0.3439, 0.2798, 0.0015], ["Se", 0.3428, 0.2805, 0.1323], ["W", 0.8428, 0.9467, 0.0674], ["Se", 0.5101, 0.6121, 0.0006], ["Se", 0.5075, 0.6127, 0.1328], ["W", 0.6748, 0.1127, 0.0676], ["Se", 0.3424, 0.78, 0.0006], ["Se", 0.3439, 0.7778, 0.1313], ["W", 0.843, 0.4463, 0.0675], ["Se", 0.5085, 0.1118, 0.0016], ["Se", 0.5081, 0.112, 0.1331], ["W", 0.0087, 0.7797, 0.0677], ["Se", 0.6771, 0.4484, 0.0023], ["Se", 0.6753, 0.4458, 0.1332], ["W", 0.0064, 0.2783, 0.0672], ["Se", 0.6769, 0.9476, 0.0014], ["Se", 0.6742, 0.9445, 0.1326], ["O", 0.6737, 0.3652, 0.3205], ["O", 0.3126, 0.873, 0.2304], ["O", 0.7424, 0.9578, 0.5775], ["O", 0.0311, 0.6485, 0.4687], ["Al", 0.4687, 0.0231, 0.7917], ["O", 0.3735, 0.438, 0.5467], ["O", 0.2612, 0.9323, 0.6457], ["Er", 0.6583, 0.9081, 0.7699], ["N", 0.5535, 0.0701, 0.3746], ["O", 0.4725, 0.2881, 0.6833], ["Al", 0.1577, 0.9858, 0.6046], ["N", 0.726, 0.4811, 0.437], ["O", 0.0843, 0.8989, 0.2817], ["Al", 0.1798, 0.7404, 0.4219], ["O", 0.0663, 0.1964, 0.7335], ["Er", 0.4757, 0.1041, 0.6376], ["N", 0.4524, 0.8046, 0.316], ["O", 0.4922, 0.7114, 0.7597], ["O", 0.6955, 0.0646, 0.4863], ["N", 0.7215, 0.8051, 0.8326], ["Er", 0.1667, 0.2297, 0.8147], ["N", 0.4718, 0.8333, 0.6197], ["O", 0.0604, 0.192, 0.2853], ["Er", 0.8611, 0.0875, 0.3141], ["O", 0.6469, 0.6143, 0.2517], ["Er", 0.8598, 0.5288, 0.3601], ["Er", 0.9963, 0.3085, 0.4368], ["O", 0.8534, 0.5993, 0.6673], ["N", 0.2821, 0.9172, 0.8019], ["Er", 0.7958, 0.4983, 0.8695], ["Er", 0.5568, 0.5932, 0.8084], ["Er", 0.7607, 0.7458, 0.558], ["Er", 0.7629, 0.7252, 0.6908], ["Al", 0.3225, 0.8262, 0.5834], ["O", 0.1635, 0.4312, 0.489], ["Al", 0.5088, 0.2617, 0.8725], ["O", 0.3412, 0.1546, 0.8861], ["O", 0.5667, 0.4309, 0.8526], ["Er", 0.374, 0.0905, 0.4012], ["O", 0.4266, 0.9952, 0.5558], ["Al", 0.3648, 0.3916, 0.3807], ["Al", 0.2525, 0.0441, 0.8352], ["O", 0.7821, 0.389, 0.8012], ["Er", 0.6685, 0.452, 0.6237], ["O", 0.2183, 0.4048, 0.3621], ["Er", 0.1084, 0.4649, 0.8721], ["O", 0.796, 0.1616, 0.755], ["O", 0.6579, 0.2852, 0.9008], ["O", 0.9181, 0.4179, 0.8937], ["Er", 0.6875, 0.6515, 0.425], ["N", 0.3549, 0.7484, 0.4259], ["Er", 0.2182, 0.1189, 0.2903], ["N", 0.5963, 0.7218, 0.5042], ["O", 0.7943, 0.6881, 0.3511], ["Er", 0.5402, 0.4107, 0.5061], ["Er", 0.0532, 0.7052, 0.6389], ["Al", 0.5097, 0.8812, 0.3851], ["O", 0.0588, 0.5244, 0.6172], ["Al", 0.1895, 0.3579, 0.2915], ["Al", 0.091, 0.4051, 0.6493], ["Al", 0.6494, 0.9369, 0.6384], ["Al", 0.9711, 0.2695, 0.7535], ["O", 0.975, 0.878, 0.6131], ["N", 0.1466, 0.7779, 0.5635], ["O", 0.7158, 0.1425, 0.2842], ["O", 0.2082, 0.9066, 0.4324], ["N", 0.0754, 0.0072, 0.8456], ["O", 0.9779, 0.883, 0.7289], ["Al", 0.7011, 0.1765, 0.7044], ["O", 0.5242, 0.189, 0.8127], ["Er", 0.1656, 0.2605, 0.5439], ["O", 0.8752, 0.8253, 0.4766], ["O", 0.115, 0.7172, 0.7273], ["Er", 0.1324, 0.7402, 0.2802], ["N", 0.2727, 0.4723, 0.6653], ["Er", 0.0983, 0.5604, 0.5338], ["O", 0.5107, 0.2573, 0.5769], ["O", 0.447, 0.465, 0.4398], ["Al", 0.6916, 0.2265, 0.3374], ["Er", 0.2793, 0.6224, 0.3507], ["Er", 0.0787, 0.8635, 0.4991], ["O", 0.9721, 0.1603, 0.4995], ["O", 0.1958, 0.6116, 0.8126], ["N", 0.213, 0.0776, 0.5424], ["O", 0.7877, 0.8981, 0.2809], ["O", 0.3094, 0.2211, 0.3666], ["O", 0.9209, 0.1169, 0.3941], ["Er", 0.2899, 0.2972, 0.6971], ["O", 0.2731, 0.1449, 0.7725], ["O", 0.5274, 0.0619, 0.7241], ["N", 0.2342, 0.3642, 0.89], ["Er", 0.9001, 0.5275, 0.7383], ["N", 0.1066, 0.6529, 0.3599], ["Er", 0.553, 0.8819, 0.5291], ["Er", 0.6047, 0.7351, 0.3114], ["O", 0.321, 0.3385, 0.2657], ["O", 0.8331, 0.3116, 0.3814], ["O", 0.3255, 0.6869, 0.5435], ["O", 0.334, 0.424, 0.7741], ["Er", 0.378, 0.5883, 0.4798], ["N", 0.0225, 0.2425, 0.6119], ["Er", 0.8617, 0.7567, 0.2718], ["N", 0.6243, 0.6187, 0.6268], ["O", 0.4947, 0.5235, 0.3426], ["Al", 0.3931, 0.123, 0.5306], ["O", 0.6853, 0.1202, 0.6384], ["N", 0.8779, 0.3666, 0.5015], ["Er", 0.6825, 0.236, 0.4509], ["O", 0.7258, 0.3402, 0.6991], ["O", 0.407, 0.1297, 0.2818], ["N", 0.9251, 0.5957, 0.2668], ["Er", 0.9124, 0.817, 0.8066], ["Er", 0.1913, 0.9621, 0.7229], ["O", 0.0228, 0.416, 0.7164], ["O", 0.652, 0.8476, 0.3921], ["O", 0.9835, 0.672, 0.8227], ["O", 0.1792, 0.0987, 0.6594], ["O", 0.593, 0.0053, 0.8259], ["Er", 0.4293, 0.6032, 0.6071], ["N", 0.4763, 0.2038, 0.4698], ["N", 0.7492, 0.9209, 0.6911], ["Er", 0.8171, 0.9764, 0.4535], ["Er", 0.8425, 0.1858, 0.5574], ["Al", 0.1544, 0.7363, 0.7971], ["O", 0.0032, 0.2905, 0.8219], ["N", 0.1742, 0.5068, 0.2668], ["N", 0.7147, 0.59, 0.7625], ["Er", 0.9641, 0.0507, 0.6634], ["Er", 0.2906, 0.5752, 0.7407], ["Er", 0.4949, 0.0009, 0.2798], ["Er", 0.5859, 0.3516, 0.7565], ["N", 0.7595, 0.5473, 0.5462], ["Er", 0.7557, 0.2182, 0.8447], ["Al", 0.8447, 0.5148, 0.4908], ["Er", 0.5366, 0.4161, 0.2813], ["H", 0.2191, 0.5354, 0.2311], ["H", 0.075, 0.4794, 0.261], ["H", 0.8567, 0.5124, 0.2467], ["H", 0.2898, 0.9379, 0.2166], ["H", 0.0533, 0.0016, 0.8848], ["H", 0.7145, 0.8542, 0.865], ["H", 0.204, 0.2929, 0.9188], ["H", 0.3368, 0.4094, 0.8922]]}, "definitions": "The barrier for holes is the channel's valence edge less the insulator's, and that for electrons is the insulator's conduction edge less the channel's. By our own rule, the glass's valence edge passes over one filled level for every 20 anions, which in oxides usually puts it 0.2 to 0.7 eV under the highest, and with nitrogen can put it further. Its conduction edge passes over up to as many empty levels that are spread over fewer than ten atoms.", "run_times": ["r²SCAN and HSE06 on the channel in our DFT code, 2 runs (3 to 12 atoms): 24 to 45 s each on 16 vCPUs (AMD EPYC, Intel Xeon).", "melt, quench and vibrations of the glass with PET-MAD, 6 runs (106 atoms): 1,478 to 2,058 s each on 4 vCPUs (AMD EPYC).", "r²SCAN relaxation of the glass in our DFT code, 6 runs (106 atoms): 102 to 420 s each on 16 vCPUs (AMD EPYC).", "levels of the glass in our DFT code, once with HSE06 and twice with dielectric-dependent PBE0, 6 runs (106 atoms): 199 to 638 s each on 16 vCPUs (AMD EPYC, Intel Xeon).", "melt and quench of the film with PET-MAD, 16 runs (143 atoms): 1,095 to 1,635 s each on 4 vCPUs (AMD EPYC, Intel Xeon).", "relaxation of the sheet on the film with PET-MAD and D3, 16 runs (179 atoms): 256 to 771 s each on 4 vCPUs (AMD EPYC, Intel Xeon).", "r²SCAN+rVV10 relaxation of the stack in our DFT code, 16 runs (179 atoms): 114 to 290 s each on 16 vCPUs (AMD EPYC, Intel Xeon)."]}